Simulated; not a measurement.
{"formula": "Hf2IrGe", "space_group": "P2_1/m", "property": "Mössbauer parameters", "of": {"nucleus": "193Ir"}, "method": {"name": "r²SCAN", "program": "dft", "known_error": "These runs use's own PAW data, which differ from the ground state's."}, "notes": ["Spin–orbit coupling is left out, which can move the gradients at and beside Hf and Ir. In our tests it moved some heavy elements' by next to nothing, and Bi's in Bi₂Se₃ by over half."], "values": {"sites": {"Ir": {"isomer_shift_mm_per_s": 2.09, "quadrupole_splitting_mm_per_s": 0.79, "Vzz_1e21_V_per_m2": 5.11, "asymmetry": 0.0, "Vzz_axis": "at 74° to its shortest bond (to Ge)"}}}, "structure": {"cell": {"a": 5.373, "b": 3.982, "c": 7.472, "beta": 110.23}, "sites": [["Hf", "2e", 0.1831, 0.25, 0.4125], ["Hf", "2e", 0.7372, 0.25, 0.9391], ["Ir", "2e", 0.1287, 0.25, 0.7887], ["Ge", "2e", 0.6097, 0.25, 0.2934]], "relaxed_in": "r²SCAN", "starting_structure": "a calculated one from the Alexandria database"}, "ground_state": {"method": "r²SCAN", "program": "dft", "energy_above_hull_meV_per_atom": 24, "magnetic_order": "none"}, "notes_on_the_results": {"notes": ["The parameters are for atoms at rest. Velocities are for the γ ray of 73 keV. The splitting has the sign of eQVzz, for the ground level's tabulated quadrupole moment Q of +751 mb (Stone, IAEA, INDC(NDS)-0833, 2021).", "By Löwdin's projections in the DFT code, Ir's d orbitals hold 7.93 electrons, and dxy + dx²−y² − (dxz + dyz)/2 − dz² is −0.07, with z along the axis of Vzz. These counts move charge from anions to cations, so they compare only between sites with like neighbours, and to about 0.03 electron. A positive imbalance makes Vzz more positive, but uneven p orbitals, which aren't counted, often outweigh it.", "The isomer shift is against Ir metal, from the density at the nucleus by a straight line that is fitted to the measured shifts of 7 sites. So few sites make the known error itself unsure, and five of them are complex ions, which we calculated in salts of our own choice.", "The remaining notes are on the crystal's structure and ground state.", "The crystal lies 24 meV per atom above another structure of this formula, one from our own calculations in space group Pmmn."]}, "run_times": {"this_property": ["r²SCAN single point with electric field gradients (8 atoms, 2,640 k-points): 39 s on 16 vCPUs (Intel Xeon).", "r²SCAN single point with electric field gradients on a coarser k-mesh as a check (8 atoms, 1,260 k-points): 1.7 min on 4 vCPUs (Intel Xeon).", "r²SCAN single point (8 atoms, 616 k-points): 20 s on 16 vCPUs (AMD EPYC).", "Together these used 23 vCPU-minutes."]}}